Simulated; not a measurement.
{"formula": "GeSb4Te7", "space_group": "P-3m1", "property": "point defect", "of": {"defect": "Sb vacancy", "site": ["Sb", "2d", "1/3", "2/3", 0.1528]}, "method": {"name": "HSE06 supercell at one k-point, with the atoms held where r²SCAN+rVV10 left them after a search in PBEsol, and corrected for its size", "program": "VASP 6.6.1, with our DFT code for the band gap and the permittivities, and pydefect 0.10.1 for the correction", "known_error": "This sort of defect wasn't checked systematically, but donors' levels deeper than 0.1 eV were 0.3 eV from measured ones on average, and anion vacancies' 0.5 eV."}, "notes": ["At a charge of −1 or above, the vacancy's holes can bond the anions around it in many ways. So further starting structures brought those anions together, or moved one towards the empty site. The most promising new structures, if any, were also relaxed in r²SCAN+rVV10, and count where it finds them clearly lower. A still lower one isn't ruled out.", "A shallow level's depth isn't the hybrid's own, since the model takes its mass and permittivity from the study in r²SCAN.", "The remaining notes are on the crystal's structure and ground state.", "Without spin–orbit coupling, a narrow gap in r²SCAN+rVV10 of a compound of Sb, Te, Hg or Tl can be too wide as well as too narrow.", "With spin–orbit coupling a gap in r²SCAN+rVV10 is usually too narrow, so it needn't be nearer the real one than the gap without."], "caution": "Some of these results are doubtful; see the notes after them.", "values": {"host_band_gap_eV": 0.51, "stable_charges": [0, -1, -2, -3], "transition_levels": [{"charges": "0/-1", "above_valence_band_eV": 0.0, "below_conduction_band_eV": 0.51, "kind": "shallow acceptor"}, {"charges": "-1/-2", "above_valence_band_eV": 0.0, "below_conduction_band_eV": 0.51, "kind": "shallow acceptor"}, {"charges": "-2/-3", "above_valence_band_eV": 0.0, "below_conduction_band_eV": 0.51, "kind": "shallow acceptor"}]}, "structure": {"cell": {"a": 4.27, "c": 24.055}, "sites": [["Ge", "1a", 0, 0, 0], ["Sb", "2d", "1/3", "2/3", 0.1528], ["Sb", "2d", "1/3", "2/3", 0.4176], ["Te", "1b", 0, 0, 0.5], ["Te", "2c", 0, 0, 0.2234], ["Te", "2d", "1/3", "2/3", 0.6533], ["Te", "2d", "1/3", "2/3", 0.9304]], "relaxed_in": "r²SCAN+rVV10", "starting_structure": "a calculated one from the Materials Project"}, "ground_state": {"method": "r²SCAN+rVV10", "program": "our DFT code", "energy_above_hull_meV_per_atom": 2, "magnetic_order": "none"}, "notes_on_the_results": {"notes": ["Charges from +1 to −3 were calculated, in a supercell of 84 atoms whose images lie 11.3 Å apart. There, at one mean-value k-point, away from Γ, VASP relaxed 24 defect structures with PBEsol, and then, with r²SCAN+rVV10, the best at each charge that the defect held. A relaxation stops, often at its first step in the second functional, once it is predicted to gain under 4 meV more in the first or 8 meV in the second, and that gain is counted. One that runs out of steps may have up to 50 meV left. The size correction (after Kumagai and Oba) uses a static permittivity taken as 33 to over 200 by axis. In our DFT code's perturbation theory with r²SCAN a polar vibration is too near zero in frequency to fix the permittivity, and that vibration is taken as real and very soft. That functional gives this crystal a direct gap of only 0.35 eV, so the permittivity is a rough one, from a coarse k-mesh that avoids the points of high symmetry. Of two sites it is on the one that is lowest at a charge of −3, by 0.28 eV in PBEsol. Its other charges were started only there, and on another site its levels may differ.", "VASP then ran HSE06 on two of the defect's structures and on the perfect cell, with the atoms held. Those are the states that were stable in r²SCAN or might become so, and the hybrid hasn't tested any other charge. The valence-band top is the perfect cell's highest level, moved by r²SCAN's step from its k-point to the true top, and the gap of 0.5 eV is HSE06's by our DFT code. Spin–orbit coupling is left out, and may narrow that gap by up to a few tenths of an eV.", "As the Fermi level rises through the gap, the defect's charge goes from 0 to −1, then −2, then −3. (0/−1) is shallow: no deeper state of its hole was found, and a hydrogen-like model with a calculated band mass of 0.12 free-electron masses binds it by under 0.01 eV. (−1/−2) is shallow: no deeper state of its hole was found, and a hydrogen-like model with a calculated band mass of 0.12 free-electron masses binds it by under 0.01 eV. (−2/−3) is shallow: no deeper state of its hole was found, and a hydrogen-like model with a calculated band mass of 0.12 free-electron masses binds it by under 0.01 eV. No positive state was found to be stable in the gap.", "Counting from the valence-band top, the study from r²SCAN+rVV10's energies, in the same gap, has (0/−1) shallow, under 0.01 eV from the valence-band top by a hydrogen-like model; (−1/−2) shallow, under 0.01 eV from the valence-band top by a hydrogen-like model; (−2/−3) shallow, under 0.01 eV from the valence-band top by a hydrogen-like model.", "At a charge of −3, its 6 nearest Te (at first 2.99 to 3.18 Å away) move about 0.05 Å inwards.", "In HSE06 some of the charge is in a band at a charge of −2, so that state is left out.", "These further numbers aren't settled. A state at a charge of −2 isn't counted, since some of the charge is in a band. If it is counted, then by HSE06's own states, at −2 and −3, (−2/−3) lies 0.38 eV inside the valence band. The energy of so spread a hole depends on the cell. At its one k-point, the perfect crystal's highest filled level lies 0.26 eV below the valence-band top, and the hole gains up to 0.05 eV by exchange with itself."]}, "run_times": {"this_property": ["Our DFT code, r²SCAN single point, 2 runs (12 atoms): 7 s (27 k-points) and 13 s (144 k-points) on 4 vCPUs (AMD EPYC).", "Our DFT code, r²SCAN single point with band energies, 2 runs (12 atoms, 144 k-points): 7 s (bands at 38 k-points) and 11 s (bands at 72 k-points) on 16 vCPUs (AMD EPYC).", "Our DFT code, r²SCAN single point with band energies, 4 runs (12 atoms): from 12 s (98 k-points, bands at 4 k-points) to 17 s (144 k-points, bands at 12 k-points) on 4 vCPUs (AMD EPYC), summing to 58 s.", "Our DFT code, HSE06 single point with band energies (12 atoms, 98 k-points, bands at 5 k-points): 3.9 min on 16 vCPUs (AMD EPYC).", "Our DFT code, r²SCAN DFPT permittivity and Born charges with their ground state (12 atoms, 25 k-points): 2.1 min on 16 vCPUs (AMD EPYC).", "Our DFT code, r²SCAN DFPT Γ-point phonons with their ground state (12 atoms, 25 k-points): 8.1 min on 16 vCPUs (AMD EPYC).", "pydefect, finite-size charge corrections, 27 runs: 2 to 4 s each on 4 vCPUs, summing to 90 s.", "Its runs, timed or not, include those on the perfect crystal, and the semilocal search for the defect's structures."]}}